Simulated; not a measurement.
{"fragment": "SiH(CH3)3", "formula": "SiC3H10", "covered_by": "acac*, 5 in the cell, or 3.1 a nm²", "abbreviations": {"acac": "acetylacetonate, C5H7O2"}, "face": "Ir(111)", "about": "Part of a network of reactions for the thermal atomic layer deposition of Ir on itself. The slab was cut from the crystal at rev-vdW-DF2's lattice (a = 3.859 Å), and is 11.1 Å thick, with its lowest 67% of atoms held. In rev-vdW-DF2's tests of this slab with Cl, CO and an adatom, a finer k-mesh than the energies' moved an energy of adsorption by up to 0.02 eV (1.0%), a wider cell (where the site was the same) by 0.05 eV (2.3%), and more held layers by 0.06 eV (2.9%), where the percentages are of those energies' mean size.", "method": "Plane-wave PAW DFT in our DFT code. rev-vdW-DF2 made the structures and vibrations, from starts that learned potentials proposed, and r²SCAN+rVV10, optB88-vdW and RPBE are single points on those structures. optB88-vdW is close kin to rev-vdW-DF2, so their agreement shows little. RPBE has no dispersion, so it binds large fragments too weakly, to the slab and to each other. A star marks what is adsorbed. Energies are electronic, with no zero-point energy unless they say so. PET-MAD ran with D3 dispersion. The slab is Ir150, with its lowest 100 atoms held, in a cell of 1.61 nm² by 32.5 Å, with a dipole correction. Its k-mesh is 2×2 shifted for structures and 3×3 shifted for energies, which are extrapolated from a Gaussian smearing of 0.2 eV. Each energy had a search for lower electronic states. rev-vdW-DF2's also tested for a magnet, and the other methods have spin only where it found one. In a bond or a structure the slab's atoms are marked (s) and the layer's (l), and z is from the slab's highest atom under the layer alone. Atoms count as bonded within 1.22 times the sum of their covalent radii plus 0.1 Å, and hollows of different stacking aren't told apart. Wavenumbers are with the slab held still, so by the reduced mass the stretch of a bond to one of its atoms is too low, by up to about half where that atom is much the lighter. The layer is held still too, so the stretch of a heavy atom's bond to one of its light atoms can be several times too low. The layer's copies are spectators, and whatever the equation names is added to them. Every structure has that same count, which stay whole on the slab but are arranged anew, and its energy is taken against the layer alone, as its own search arranged it, which needn't be the lowest way. What is added can squeeze the spectators into the rest of a small cell, which can cost more than on a wide face at this coverage. Only a metal atom that is added, bare or in a complex, may bond to spectators, and not if one of its ligands is their like. Any other bond to one counts as another species, and so as another step. Whether such a layer would form, or last at a process's temperature, isn't tested here.", "the_layer_alone_in_rev-vdW-DF2": {"copies_by_their_bonds": {"C to 1 Ir; O to 1 Ir (×2)": 3, "C to 1 Ir (×2); O to 1 Ir (×2)": 2}}, "known_errors": ["Against 9 binding energies of H, O and small molecules on Ru, Rh and Ir, derived from measurements, the mean absolute error was 0.33 eV (29% of the mean size) in rev-vdW-DF2, 0.49 (43%) in r²SCAN+rVV10, 0.33 (29%) in optB88-vdW and 0.29 (25%) in RPBE. In rev-vdW-DF2, all of them were too strong. RPBE's error is mostly that of NH₃ and two alkanes, which it binds too weakly or not at all. In rev-vdW-DF2, 7 differences between them of over 0.2 eV (0.61 on average) were 25% off, and 100% had the right sign. So rev-vdW-DF2 missed our pass mark (0.2 eV and 25%, with differences under 50% off and 85% right in sign). Trends between faces are barely tested. No measured case had a halogen, a precursor or a large ligand, or was on Mo or a compound.", "That check is of clean faces. Among spectators only two values were checked, water's binding among O on Ru and CO's barrier to burning among O on Rh (with 0.44 of a layer, against the measured 0.5), and the mean absolute error was 0.18 eV (20% of the mean size) in rev-vdW-DF2, 0.33 (37%) in r²SCAN+rVV10, 0.18 (21%) in optB88-vdW and 0.27 (30%) in RPBE. These are too few for a pass.", "A lower arrangement may exist. A fragment that is no step's reactant has seldom had such a start.", "Of 161 random states and tops on covered faces, a search twice as long from another seed found one lower by over 0.1 eV for 29 (18%), by 1.12 eV at most, and only a higher one for 25. It found one for 1 of the 2 that had none.", "In 14 random cases with no spin in the narrower cells, VASP's r²SCAN+rVV10 gave the saddles' heights over their two ends within 0.008 eV of this program's on average (1.0% of their mean size), and 0.04 eV at worst."], "search": "The learned potential PET-MAD relaxed 56 starts, and then 32 changes to the lowest. The starts brought the free molecule down onto the layer or into a hole in it, or took its poses from the clean face, so a lower form may lie behind a barrier. Some were set aside, as two spectators came within bonding distance (7 starts); a spectator broke up (1 start). Another learned potential relaxed the lowest again. DFT relaxed 5 of the proposed structures.", "reaction": "SiH(CH3)3(g) → SiH(CH3)3*", "its_energy_eV": {"covered": {"rev-vdW-DF2": -0.33, "r²SCAN+rVV10": -0.4, "optB88-vdW": -0.49, "signs": "differ, but only by RPBE's"}, "clean": {"rev-vdW-DF2": -0.43, "r²SCAN+rVV10": -0.56, "optB88-vdW": -0.55, "RPBE": 0.34}}, "rise_from_the_clean_face_eV": {"rev-vdW-DF2": 0.1, "r²SCAN+rVV10": 0.17, "optB88-vdW": 0.06, "signs": "too near zero to tell"}, "in_rev-vdW-DF2": {"bonded": "it lies clear of the slab", "bonded_on_the_clean_face": "no bond to the slab", "bonds_to_the_slab_Å": "none, and the nearest contact is 4.88 Å", "own_bonds_Å": {"C1–Si5": 1.88, "Si5–H6": 1.5, "Si5–C7": 1.88, "Si5–C11": 1.88}, "bader_charge_e": -0.0, "bader_charges_e": {"C1": -0.7, "Si5": 2.75, "C7": -0.7, "C11": -0.71}, "work_function_eV": {"the_layer_alone": 3.24, "with_it": 3.39}, "wavenumbers_cm-1": "30 33 50 61 71 89 158 185 198 205 210 242 601 602 604 664 691 694 825 829 846 888 888 1236 1238 1246 1403 1405 1407 1415 1417 1422 2114 2938 2940 2945 3008 3009 3012 3013 3014 3017", "to_the_nearest_spectators_Å": ["H2–H(l) 2.36", "H12–O(l) 2.89", "H8–H(l) 2.98"], "structure_Å": "C1 0.00 0.00 6.57; H2 0.09 -0.40 5.55; H3 0.74 0.81 6.68; H4 0.28 -0.80 7.27; Si5 -1.74 0.62 6.92; H6 -1.75 1.25 8.28; C7 -2.96 -0.82 6.94; H8 -2.99 -1.34 5.97; H9 -3.98 -0.47 7.17; H10 -2.69 -1.56 7.71; C11 -2.26 1.91 5.66; H12 -2.24 1.51 4.63; H13 -1.59 2.78 5.68; H14 -3.28 2.27 5.86; H(l) -1.03 -2.08 4.33; O(l) -2.31 2.82 2.05; H(l) -4.80 -2.98 4.26"}, "notes": ["Some of the clean face's values are from a cell of another width."], "doubts": ["Some of these results are doubtful; see the notes after them."], "notes_on_the_results": {"doubts": ["On PET-MAD 38 of 112 starts of SiH(CH3)3* on the clean face broke up, so it may split as it lands. Its state is only the lowest that stayed whole."]}, "run_times": ["a search for a fragment's layers with the learned potential PET-MAD (276 atoms): 7,503 s on 16 vCPUs (AMD EPYC).", "anneals by molecular dynamics, and relaxations with a learned potential, and not DFT (220 atoms): 168 s on one shared H100.", "relaxations with a learned potential, and not DFT, 2 runs (220 to 234 atoms): 5 to 7 s each on one shared H100.", "rev-vdW-DF2 relaxation of a slab in our DFT code, 9 runs (220 to 234 atoms): 433 to 2,693 s each on 16 vCPUs (AMD EPYC, Intel Xeon).", "a run of our DFT code that needed more memory, 2 runs (220 to 234 atoms): 724 to 1,031 s each on 32 vCPUs (AMD EPYC).", "rev-vdW-DF2 single point on a slab in our DFT code, with a search for lower electronic states, 2 runs (220 to 234 atoms): 845 to 925 s each on 60 vCPUs (AMD EPYC, Intel Xeon).", "a search for a fragment's poses with the learned potential PET-MAD (164 atoms): 947 s on 16 vCPUs (Intel Xeon).", "a search for a fragment's poses among spectators with the learned potential PET-MAD (234 atoms): 1,368 s on 16 vCPUs (Intel Xeon).", "r²SCAN+rVV10 single point on a slab in our DFT code, with a search for lower electronic states, 2 runs (220 to 234 atoms): 615 to 630 s each on 32 vCPUs (AMD EPYC, Intel Xeon).", "optB88-vdW single point on a slab in our DFT code, with a search for lower electronic states, 2 runs (220 to 234 atoms): 180 to 217 s each on 32 vCPUs (AMD EPYC, Intel Xeon).", "RPBE single point on a slab in our DFT code, with a search for lower electronic states, 2 runs (220 to 234 atoms): 132 to 177 s each on 32 vCPUs (AMD EPYC).", "rev-vdW-DF2 single point on a slab in our DFT code, with a search for lower electronic states (220 atoms): 237 s on 16 vCPUs (Intel Xeon).", "rev-vdW-DF2 force constants of an adsorbate by finite differences in our DFT code, 3 runs (234 atoms): 1,845 to 4,775 s each on 16 vCPUs (AMD EPYC, Intel Xeon)."]}